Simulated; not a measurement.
{"formula": "CdIn4As4Se", "space_group": "R3m", "property": "point defect", "of": {"defect": "As on Se's site"}, "method": {"name": "DD-RSH-CAM supercell at one k-point, with the atoms held where r²SCAN+rVV10 left them after a search in PBEsol, and corrected for its size", "program": "VASP 6.6.1, with our DFT code for the band gap and the permittivities, and pydefect 0.10.1 for the correction"}, "notes": ["Those differ slightly, which adds to the error of any difference between the runs, and can by itself fail a check.", "Only the nearest neighbours are listed, so longer bonds may be left out.", "A shallow level's depth isn't the hybrid's own, since the model takes its mass and permittivity from the study in r²SCAN."], "caution": "Some of these results are doubtful; see the notes after them.", "structure": {"cell": {"a": 4.299, "c": 52.852}, "sites": [["Cd", "3a", 0, 0, 0], ["In", "3a", 0, 0, 0.1983], ["In", "3a", 0, 0, 0.3986], ["In", "3a", 0, 0, 0.5978], ["In", "3a", 0, 0, 0.7984], ["As", "3a", 0, 0, 0.049], ["As", "3a", 0, 0, 0.2484], ["As", "3a", 0, 0, 0.4488], ["As", "3a", 0, 0, 0.8486], ["Se", "3a", 0, 0, 0.6474]], "relaxed_in": "r²SCAN+rVV10", "starting_structure": "a calculated one, made by putting other elements into a structure from the Materials Project or the Crystallography Open Database and relaxing it with the learned potential PET-OMat"}, "values": {"host_band_gap_eV": 0.53, "stable_charges": [0, -1], "transition_levels": [{"charges": "0/-1", "above_valence_band_eV": 0.04, "below_conduction_band_eV": 0.49, "kind": "shallow acceptor"}]}, "ground_state": {"method": "r²SCAN+rVV10", "program": "our DFT code", "energy_above_hull_meV_per_atom": 8, "magnetic_order": "none"}, "notes_on_the_results": {"notes": ["Charges from +1 to −1 were calculated, in a supercell of 70 atoms whose images lie 11.4 Å apart. There, at one mean-value k-point, away from Γ, VASP relaxed ten defect structures with PBEsol, and then, with r²SCAN+rVV10, the best at each charge that the defect held. A relaxation stops, often at its first step in the second functional, once it is predicted to gain under 4 meV more in the first or 8 meV in the second, and that gain is counted. One that runs out of steps may have up to 50 meV left. The size correction (after Kumagai and Oba) uses a static permittivity of 12.9 to 13.0 by axis, from our DFT code's perturbation theory with r²SCAN. That functional gives this crystal a direct gap of only 0.16 eV, so the permittivity is a rough one, from a coarse k-mesh that avoids the points of high symmetry.", "VASP then ran DD-RSH-CAM on two of the defect's structures and on the perfect cell, with the atoms held. Those are the states that were stable in r²SCAN or might become so, and the hybrid hasn't tested any other charge. The valence-band top is the perfect cell's highest level, moved by r²SCAN's step from its k-point to the true top, and the gap of 0.5 eV is DD-RSH-CAM's by our DFT code. DD-RSH-CAM's share of exact exchange falls from 100% at short range to 8% at long range, which is the inverse of the crystal's electronic permittivity, and is half way between at 0.4 Å.", "As the Fermi level rises through the gap, the defect's charge goes from 0 to −1. (0/−1) is shallow: no deeper state of its hole was found, and a hydrogen-like model with a calculated band mass of 0.5 free-electron masses binds it by roughly 0.041 eV. No positive state was found to be stable in the gap.", "Counting from the valence-band top, the study from r²SCAN+rVV10's energies, in HSE06's gap of 0.4 eV, has (0/−1) shallow, about 0.041 eV from the valence-band top by a hydrogen-like model.", "At a charge of −1, it has 1 In at 2.55 Å and 3 Cd at 2.58 Å, where Se had 1 In at 2.62 Å and 3 Cd at 2.68 Å.", "In DD-RSH-CAM some of the charge is in a band at a charge of 0, so that state is left out.", "These further numbers aren't settled. A state at a charge of 0 isn't counted, since some of the charge is in a band. If it is counted, then by DD-RSH-CAM's own states, at 0 and −1, (0/−1) lies 0.08 eV above the valence-band top. The energy of so spread a hole depends on the cell. At its one k-point, the perfect crystal's highest filled level lies 0.19 eV below the valence-band top, and the hole gains up to 0.12 eV by exchange with itself.", "The remaining notes are on the crystal's structure and ground state.", "In r²SCAN+rVV10, a gap as narrow as this crystal's is often half the real one, or less."], "on_the_method": {"known_error": "This sort of defect wasn't checked systematically, but donors' levels deeper than 0.1 eV were 0.4 eV from measured ones on average, and anion vacancies' 0.2 eV."}}, "run_times": {"this_property": ["Our DFT code, r²SCAN DFPT permittivity and Born charges with their ground state (10 atoms, 169 k-points, 800-point k-mesh for the density and further k-points of its own for the field's response): 3.1 min on 16 vCPUs (AMD EPYC).", "Our DFT code, RPA@r²SCAN dielectric matrix at one q-point with its ground state (10 atoms, 4 k-points, 1,176 empty bands, 150 eV screening cutoff): 16 s on 16 vCPUs (AMD EPYC).", "Our DFT code, DD-RSH-CAM single point (10 atoms, 64 k-points): 58 s on 16 vCPUs (AMD EPYC).", "Our DFT code, DD-RSH-CAM's screened stand-in single point with band energies (10 atoms, 64 k-points, bands at 3 k-points): 85 s on 16 vCPUs (AMD EPYC).", "Our DFT code, r²SCAN single point, 2 runs (10 atoms): 9 s (49 k-points) and 22 s (169 k-points) on 4 vCPUs (AMD EPYC).", "Our DFT code, r²SCAN single point with band energies, 3 runs (10 atoms, 100 k-points): from 14 s (bands at 8 k-points) to 24 s (bands at 55 k-points) on 4 vCPUs (AMD EPYC), summing to 55 s.", "Our DFT code, HSE06 single point (10 atoms, 64 k-points): 96 s on 16 vCPUs (Intel Xeon).", "Our DFT code, HSE06 single point with band energies (10 atoms, 64 k-points, bands at 3 k-points): 1.9 min on 16 vCPUs (Intel Xeon 6975P-C).", "Our DFT code, r²SCAN single point with band energies (10 atoms, 100 k-points, bands at 4 k-points): 31 s on 4 vCPUs (Intel Xeon Platinum 8124M).", "Our DFT code, r²SCAN DFPT permittivity and Born charges with their ground state (10 atoms, 25 k-points): 6.9 min on 4 vCPUs (AMD EPYC).", "Our DFT code, r²SCAN DFPT Γ-point phonons with their ground state (10 atoms, 25 k-points): 43 min on 4 vCPUs (Intel Xeon Platinum 8488C).", "pydefect, finite-size charge corrections, 10 runs: 2 to 3 s each on 4 vCPUs (AMD EPYC), summing to 24 s.", "Its runs, timed or not, include those on the perfect crystal, and the semilocal search for the defect's structures."]}}